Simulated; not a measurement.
{"formula": "Bi3InO6", "space_group": "R-3", "property": "point defect", "of": {"defect": "N on O's site", "site": ["O", "18f", 0.0562, 0.2017, 0.3936]}, "method": {"name": "HSE06 supercell at one k-point, with the atoms held where r²SCAN left them after a search in PBEsol, and corrected for its size", "program": "VASP 6.6.1, with our DFT code for the band gap and the permittivities, and pydefect 0.10.1 for the correction", "known_error": "Only two deep acceptors' levels were checked, which were 0.06 and 0.13 eV deeper than measured."}, "notes": ["Each charge's spin was chosen at a k-point that splits degenerate levels, and in PBEsol unless another came close there, so a higher one may be the true one. Only the nearest neighbours are listed, so longer bonds may be left out.", "In such a compound of Bi, HSE06's gap may be too wide as well as too narrow, and the levels' depths err with it.", "The remaining notes are on the crystal's structure and ground state.", "With spin–orbit coupling a gap in r²SCAN is usually too narrow, so it needn't be nearer the real one than the gap without."], "caution": "Some of these results are doubtful; see the notes after them.", "values": {"host_band_gap_eV": 3.38, "stable_charges": null, "transition_levels": [{"charges": "+3/-1", "above_valence_band_eV": null, "below_conduction_band_eV": null}]}, "structure": {"cell": {"a": 10.327, "c": 10.749}, "sites": [["Bi", "18f", 0.05, 0.2571, 0.2031], ["In", "3a", 0, 0, 0], ["In", "3b", 0, 0, 0.5], ["O", "18f", 0.0202, 0.1725, 0.8715], ["O", "18f", 0.0562, 0.2017, 0.3936]], "relaxed_in": "r²SCAN", "starting_structure": "a calculated one from the Alexandria database"}, "ground_state": {"method": "r²SCAN", "program": "our DFT code", "energy_above_hull_meV_per_atom": 59, "magnetic_order": "none"}, "notes_on_the_results": {"notes": ["Charges from +3 to −1 were calculated, in a supercell of 60 atoms whose images lie 10.3 Å apart. There, at one mean-value k-point, away from Γ, VASP relaxed 17 defect structures with PBEsol, and then, with r²SCAN, the best at each charge that the defect held. A relaxation stops, often at its first step in the second functional, once it is predicted to gain under 4 meV more in the first or 8 meV in the second, and that gain is counted. One that runs out of steps may have up to 50 meV left. The size correction (after Kumagai and Oba) uses a static permittivity of 15 to 28 by axis. Of two sites it is on the one that is lowest at a charge of −1, by 0.11 eV in PBEsol. Its other charges were started only there, and on another site its levels may differ.", "VASP then ran HSE06 on four of the defect's structures and on the perfect cell, with the atoms held. Those are the states that were stable in r²SCAN or might become so, and the hybrid hasn't tested any other charge. The valence-band top is the perfect cell's highest level, moved by r²SCAN's step from its k-point to the true top, and the gap of 3.4 eV is HSE06's by our DFT code. These values leave out spin–orbit coupling, which narrows the ground state's gap by 0.23 eV.", "As the Fermi level rises through the gap, the defect's charge seems to go from +3 to −1. (+3/−1) isn't settled: at a charge of 0, the search for a trapped hole found only one that has at most a quarter of its orbital on any one atom, and whose depth this method can't give. Such a carrier can still be a small polaron that one atom shares with its neighbours. By r²SCAN or r²SCAN+rVV10, with the self-interaction taken out, most that we examined had over two thirds of their orbital on seven atoms. Whatever that state's energy, the charges +1 and −1 cross 0.88 eV above the valence-band top and 2.51 eV below the conduction-band bottom, so the acceptor level is at least that deep. The charge of +3 may not be stable at all, since the state at a charge of 0 may lie lower.", "Counting from the valence-band top, the study from r²SCAN's energies, in the same gap, has (+3/+1) at 0.93 eV; (+1/−1) unsettled at 0.94 eV.", "At a charge of −1, it has 3 Bi at 2.19 to 2.54 Å and 1 In at 2.19 Å, where O had 2 Bi at 2.14 to 2.37 Å and 1 In at 2.19 Å. At a charge of +3, with two unpaired electrons and 86% of the atoms' spin on one N and one O, it has 1 O at 1.26 Å and 1 In at 2.33 Å, where O had 2 Bi at 2.14 to 2.37 Å and 1 In at 2.19 Å (of which 2 Bi are now 2.65 to 3.25 Å away), and lies 0.3 Å off the site, and one O atom has moved 1.8 Å towards the defect's site.", "At a charge of +3, HSE06 leaves a force of 1.1 eV/Å, net of any in the perfect cell, on an atom, so that state might gain up to some tenths of an eV by relaxing.", "These further numbers aren't settled. By HSE06's own states, at +3, +2, +1 and −1, (+3/−1) lies 1.01 eV above the valence-band top.", "The remaining notes are on the crystal's structure and ground state.", "Without spin–orbit coupling, a wide gap in r²SCAN of an oxide of Bi is typically within about 10% of the measured edge of absorption."]}, "run_times": {"this_property": ["Our DFT code, r²SCAN single point (20 atoms, 54 k-points): 14 s on 4 vCPUs (Intel Xeon Platinum 8488C).", "Our DFT code, HSE06 single point with band energies (20 atoms, 54 k-points, bands at 3 k-points): 2.9 min on 16 vCPUs (AMD EPYC).", "Our DFT code, r²SCAN single point with band energies (20 atoms, 81 k-points, bands at 4 k-points): 11 s on 4 vCPUs (Intel Xeon 6975P-C).", "Our DFT code, r²SCAN DFPT Γ-point phonons, permittivity and Born charges with their ground state (20 atoms, 54 k-points, further k-points of its own for the field's response): 74 s on 16 vCPUs (AMD EPYC).", "pydefect, finite-size charge corrections, 30 runs: 2 to 4 s each on 4 vCPUs, summing to 80 s.", "Its runs, timed or not, include those on the perfect crystal, and the semilocal search for the defect's structures."]}}